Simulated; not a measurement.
{"formula": "P2O3", "space_group": "P2_1/c", "property": "relaxed structure and formation energy", "method": {"name": "r²SCAN+rVV10", "program": "dft", "known_error": "On layered crystals in our tests, it missed measured formation enthalpies by 0.08 eV per atom and volumes by 1.9% on average. Its competing phases and elements may have used any of our builds. Put on one zero, their energies agreed within 0.13 meV per atom in nine of ten, but about one magnetic run in fifty ended in another state."}, "notes": ["The hull is built from a list of measured and predicted phases of these elements, in the same method. Most of those were relaxed by a learned potential and then loosely by DFT, which in a few left the potential's cell as it was.", "A label such as P1 counts that element's sites, in the structure's order.", "The formation energy is relative to black P (measured enthalpies usually start from red P or else from white P, which lies higher) and O₂ molecules.", "The gap in r²SCAN+rVV10 is typically 20 to 30% too narrow, by our tests."], "values": {"formation_energy_eV_per_atom": -1.65, "energy_above_hull_meV_per_atom": 167, "cohesive_energy_eV_per_atom": 4.78, "band_gap_eV": 3.8, "gap_is_direct": false, "least_direct_gap_eV": 3.91, "density_g_per_cm3": 2.48, "volume_Å3_per_atom": 14.71, "magnetic_order": "none", "dimensions_of_bonding": 2, "is_polar": false, "nearest_neighbours_Å": {"P–O": 1.62}, "neighbours": {"P1": "3 O (2 at 1.63 and 1 at 1.67 Å)", "P2": "3 O (1 at 1.62, 1 at 1.65 and 1 at 1.66 Å)", "O1": "2 P at 1.63 and 1.67 Å (135° apart)", "O2": "2 P at 1.63 and 1.66 Å (129° apart)", "O3": "2 P at 1.62 and 1.65 Å (133° apart)"}, "lowest_mixture_of_other_formulas": [{"formula": "P2O5", "space_group": "Pnma", "share_of_atoms": 0.84, "formation_energy_eV_per_atom": -2.163, "structure_is_from": "the Materials Project"}, {"formula": "P", "share_of_atoms": 0.16}], "energy_above_that_mixture_meV_per_atom": 167}, "measured": ["Measured on P4O6 (P21/m): cohesive energy 4393.7 kJ/mol, or 4.5538 eV per atom (298 K).", "Measured on P4O6 (P21/m): cohesive energy 4393.7 kJ/mol (enthalpy of atomisation at 298.15 K).", "Measured on P4O6 (P21/m): cohesive energy 4393.7 kJ/mol (298 K).", "Measured on P4O6 (P21/m): density 2.13 g/cm³ (298 K).", "Measured on P4O6 (P21/m): density 2.135 g/cm³ (294 K, dilatometry).", "Measured on P4O6 (P21/m): formation enthalpy -1640 kJ/mol (298 K, relative to white phosphorus).", "Measured on P4O6 (P21/m): formation enthalpy -1640.1 kJ/mol (derived using P4O10 formation enthalpy of -2983.1 kJ/mol).", "Measured on P4O6 (P21/m): formation enthalpy -1600 kJ/mol (bomb combustion calorimetry).", "Measured on P2O3 (P21/m): volume 16.60 Å³/atom (diffraction)."], "structure": {"cell": {"a": 7.498, "b": 4.388, "c": 9.955, "beta": 116.11}, "sites": [["P", "4e", 0.017, 0.2131, 0.8609], ["P", "4e", 0.3947, 0.5438, 0.2886], ["O", "4e", 0.0904, 0.0028, 0.2922], ["O", "4e", 0.1889, 0.6554, 0.1433], ["O", "4e", 0.4723, 0.1511, 0.6823]], "relaxed_in": "r²SCAN+rVV10", "before_relaxation": {"source": "a guess, made by putting other elements into another crystal's structure, and relaxing or resizing it with learned potentials", "space_group": "P2_1/c", "cell": {"a": 10.982, "b": 4.506, "c": 12.969, "beta": 98.58}, "sites": [["P", "4e", 0.0881, 0.2343, 0.2315], ["P", "4e", 0.1585, 0.2003, 0.4631], ["P", "4e", 0.3334, 0.6987, 0.5356], ["P", "4e", 0.4111, 0.7434, 0.7677], ["O", "4e", 0.0251, 0.5918, 0.7199], ["O", "4e", 0.1837, 0.1977, 0.3393], ["O", "4e", 0.199, 0.5423, 0.4911], ["O", "4e", 0.2907, 0.042, 0.5119], ["O", "4e", 0.316, 0.6822, 0.661], ["O", "4e", 0.4823, 0.0712, 0.2862]]}}, "notes_on_the_results": {"notes": ["DFT reaches this structure both by itself and after a learned potential has taken the relaxation's first steps. No distortion of lower symmetry was looked for, except any that an order of spins or orbitals brings, so the crystal may be unstable against one.", "The crystal's relaxation began in space group P2_1/c with 40 atoms in the primitive cell, and ended within 0.03 Å of a smaller cell in that group.", "Through its 3 O, each P shares corners with 3 P (P–O–P 129 to 135°).", "The strongest bonds, judged by their lengths, form layers, and the shortest contact between those is P–O at 3.18 Å.", "Another structure of this formula, one built by analogy in space group P2_1, lies 2 meV per atom below the crystal, which counts as a tie, and its volume is about 5% smaller.", "Another structure of this formula, a measured one (COD 1537463) in space group P2_1/m, made of separate P₄O₆ molecules, lies 24 meV per atom above the crystal.", "No moments survive from a start with parallel spins.", "The band gap is indirect, from the zone-boundary point k = (0.5, 0, 0) to a point near k = (0.32, 0, −0.47). The least direct gap lies at a point near k = (0.38, 0.01, 0.26). Here k is in the reciprocal axes of the conventional cell."]}, "run_times": {"relaxation_and_ground_state": ["The learned potential PET-MAD, first guess at the structure, which DFT may not use (40 atoms): 23 s on 4 vCPUs (AMD EPYC).", "r²SCAN+rVV10 single point, 3 runs (spin-polarised): from 6 s (40 atoms, 16 k-points) to 24 s (40 atoms, 18 k-points) on 16 vCPUs, summing to 39 s.", "r²SCAN+rVV10 relaxation, 8 runs: from 5 s (20 atoms, 140 k-points, 2 steps) to 48 s (40 atoms, 12 k-points, 15 steps) on 16 vCPUs, summing to 2.6 min.", "r²SCAN+rVV10 single point with band energies, 3 runs (20 atoms, 36 k-points): from 8 s (bands at 27 k-points) to 16 s (bands at 85 k-points) on 16 vCPUs, summing to 34 s.", "Together these used 63 vCPU-minutes."]}}